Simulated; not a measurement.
{"formula": "SrNiAgGe", "space_group": "P4/nmm", "property": "optical response and colour of a metal", "method": {"name": "r²SCAN", "program": "dft", "known_error": "In our tests on 21 metals, its reflectance near 633 nm missed the measured one by 4 percentage points in the median, but by 19 to 28 in copper, TiN and AuAl₂, and in an earlier test by 38 in VN."}, "notes": ["The spectrum is that of independent particles, without local fields or spin–orbit coupling. The free electrons' damping isn't calculated, but taken as 0.1 eV. The transitions between bands are smeared by 0.1 eV, and their lifetimes, which would smooth peaks and dips, are left out.", "A reflectance is a flat surface's at normal incidence, and the colour is that of its mirror reflection in daylight. They and ε are means over polarisations. The film is free-standing and has that mean ε, and the sunlight is AM1.5G. The sphere is far smaller than the wavelength, and a value for a range is a mean over photon energy.", "r²SCAN puts the filled d bands of Ag too high, so any transitions from them begin too low, in a true metal by some tenths of an eV.", "The lowest plasmon is taken as the first energy at which ε₁ rises through zero with an ε₂ under 2, or under 5 if that zero is sharp. The strongest peak of energy loss can lie far higher. Over 8 eV ε₁ often grazes zero, so the plasmon can be many eV wide, and another zero could have counted. Its energy hasn't been tested against measurement."], "structure": {"origin_choice": 2, "cell": {"a": 4.001, "c": 10.931}, "sites": [["Sr", "2c", 0.25, 0.25, 0.2502], ["Ni", "2a", 0.75, 0.25, 0], ["Ag", "2b", 0.75, 0.25, 0.5], ["Ge", "2c", 0.25, 0.25, 0.8904]], "relaxed_in": "r²SCAN", "starting_structure": "a calculated one from the Alexandria database"}, "values": {"unscreened_plasma_energy_of_free_electrons_eV": 4.58, "least_unscreened_plasma_energy_over_polarisations_eV": 3.2, "polarisation_of_plasmon_and_onset": "across c", "lowest_plasmon_eV": 11.27, "interband_onset_eV": null, "reflectance_percent": {"450 nm": 42, "550 nm": 54, "633 nm": 59, "650 nm": 59}, "permittivity_at_633_nm": {"ε1": -6.2, "ε2": 10}, "interband_ε2": {"0.5 eV": 53, "0.75 eV": 31, "1 eV": 20, "1.25 eV": 16, "1.5 eV": 12, "2 eV": 9.4, "3 eV": 5.4, "5 eV": 4.7}, "plasmonic_quality_−ε1/ε2_at_633_nm": 0.61, "colour_CIELAB": {"L*": 78, "a*": 1, "b*": 12, "C*": 12}, "sunlight_absorbed_by_an_opaque_piece_percent": 39, "daylight_through_a_10_nm_film_percent": 46, "width_of_hyperbolic_range_eV": 0.0, "absorption_of_a_small_sphere_in_water_um2_per_um3": {"400 to 700 nm": 32, "700 to 1350 nm": 6.8}, "mean_interband_ε2_from_800_to_2500_nm": 24}, "ground_state": {"method": "r²SCAN", "program": "dft", "energy_above_hull_meV_per_atom": 89, "magnetic_order": "none"}, "notes_on_the_results": {"notes": ["The free electrons' plasma energy is 4.58 eV (5.1 across c and 3.2 along c). The plasmon is given for light polarised across c, where the crystal conducts best. That polarisation's ε₁ first rises through zero at 4.08 eV, but with an ε₂ of 3.6 that is too damped to count as a plasmon. With such a loss a zero counts only if its width is under a fifth of its energy, and this one's width is 4.01 eV. The lowest zero that is sharp, or has little loss, is the plasmon at 11.27 eV.", "Up to 8 eV, the mean ε₂ of the transitions between bands has a local peak of 4.6 at 6.6 eV. For light polarised across c, the ε₂ of the transitions between bands is already over 1 at 0.3 eV, the lowest energy that is looked at, so no onset is given. A clear window, in which it stays under 1 just above the plasmon, is looked for only where the plasmon lies under 5 eV.", "At 633 nm, by axis, ε is −8.5 + 10i across c and −1.6 + 10i along c. Depending on the polarisation, it reflects 65% across c and 47% along c, a contrast of 18 points.", "Between 0.5 and 5 eV, a small sphere of it in water absorbs with its most prominent peak at 3.72 eV, where its cross-section for each volume is 70 μm² per μm³ and ε is −1.7 + 3.4i for the polarisation that absorbs most. The sphere's plasmon needs ε₁ near −3.5 and a small ε₂.", "From 2.32 eV to 4.07 eV, ε₁ is negative for one polarisation and positive for another, and that is the widest of several such stretches. But to count as hyperbolic it has to be larger in size than ε₂ in both, and no such range is 0.05 eV wide. Within that stretch it comes nearest at 2.84 eV, where ε is −3.6 + 6.0i across c and 3.1 + 4.6i along c."]}, "run_times": {"this_property": ["r²SCAN single point with independent-particle optics (8 atoms, 324 k-points, 162-point k-mesh for the optics, 134 bands, k·p interpolation between the k-points): 1.7 min on 4 vCPUs (Intel Xeon)."]}}